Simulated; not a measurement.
{"formula": "BaEuSn", "space_group": "Pnma", "property": "altermagnetism and spin splitting", "method": {"name": "r²SCAN", "program": "dft", "known_error": "Its classing of a given order agreed with a second analysis for all 137 antiferromagnets in our tests, and r²SCAN overstated the largest splitting by 40% in the one metal that we set against photoemission (Yang et al., arXiv:2405.12575)."}, "notes": ["These values belong to the calculated collinear order, which may well not be the real one, and another order would have others.", "The remaining notes are on the crystal's structure and ground state.", "r²SCAN puts Eu's filled 4f levels too high, which narrows the gap of a compound of divalent Eu or closes it, and its volume can be 5% too small.", "r²SCAN can choose the wrong magnetic order, or give one to a crystal that really has none."], "caution": "Some of these results are doubtful; see the notes after them.", "values": {"is_altermagnet": true, "largest_spin_moment_within_a_sphere_μB": 6.95, "wave_type": "d", "mean_splitting_in_the_top_1_eV_of_filled_states_eV": 0.004, "mean_splitting_in_the_bottom_1_eV_of_empty_states_eV": 0.028, "largest_splitting_in_those_filled_states_eV": 0.107, "is_clearly_below_other_sorts_of_order": false, "best_other_order_less_best_altermagnet_meV_per_magnetic_atom": 2.4}, "structure": {"cell": {"a": 8.934, "b": 5.384, "c": 9.937}, "sites": [["Ba", "4c", 0.0222, 0.25, 0.1813], ["Eu", "4c", 0.144, 0.25, 0.5755], ["Sn", "4c", 0.2697, 0.25, 0.8922]], "relaxed_in": "r²SCAN", "starting_structure": "a calculated one from the Alexandria database"}, "ground_state": {"method": "r²SCAN", "program": "dft", "energy_above_hull_meV_per_atom": 0, "magnetic_order": "antiferromagnetic"}, "notes_on_the_results": {"notes": ["In the calculated order, spins are parallel out to 5.38 Å, and opposed in all of the Eu–Eu pairs at 5.66 Å and in all at 5.96 Å. The real crystal's pattern can be another.", "It is an altermagnet, of d-wave type. No translation or inversion takes one spin's atoms to the other's, but a twofold screw rotation does. So the two spins' bands are split, with a sign that changes across two surfaces through Γ. Of the orders that were searched, the best that isn't an altermagnet lies within 4 meV per Eu of it, which is too close to rank. That compares the best order of each sort on the structure and k-points of the search's rougher runs, and so leaves out what each gains by relaxing. An order that alternates from cell to cell is no altermagnet. For each of the 7 distinct ways to double the cell, the one that is most like this order was also run, with no atom moved from this order's own relaxed structure. The lowest of those, which alternates across the (010) planes, lies within 4 meV per Eu of it, which is too close to rank. The energy that is given for the best other order counts the lowest of the doubled cells too.", "The splittings leave out spin–orbit coupling, and are between each band and the same band of the other spin at its k-point. A mean splitting is over a mesh of 251 k-points that is skewed to keep off the planes where symmetry allows no splitting. The largest splitting found in the top 1 eV of the filled states is 0.11 eV, between −1.04 and −0.93 eV from the valence top, at a point near k = (0.35, 0.14, 0.34). Bands are paired in order of energy, which understates a splitting where they cross. Here k is in the reciprocal axes of the conventional cell.", "The remaining notes are on the crystal's structure and ground state.", "In r²SCAN, a gap as narrow as this crystal's is often half the real one, or less."]}, "run_times": {"this_property": ["r²SCAN single point with band energies (12 atoms, 200 k-points, bands at 125 k-points, spin-polarised): 2.0 min on 16 vCPUs (Intel Xeon).", "r²SCAN single point, 8 runs (spin-polarised): from 16 s to 86 s (both of those: 24 atoms, 48 k-points) on 16 vCPUs, summing to 6.6 min.", "Together these used 2.3 vCPU-hours."]}}